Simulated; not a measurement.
{"molecule": "IrMe", "what": "How methyliridium ionises, takes up an electron and breaks into ions, in the gas", "formula": "CH3Ir", "ligands": {"Me": "methyl"}, "about": "Each species is calculated as one molecule in vacuum, in its lowest form found. Molecules are chosen to fill series, and some have never been made.", "series": ["The ions of MMe, in the gas", "The ions of IrX, in the gas", "The ions of IrMeₙ, in the gas", "The ions of IrMeFₙ, in the gas", "The ions of IrMeClₙ, in the gas", "The ions of IrMe(CO)ₙ, in the gas", "Ions by the loss of Me from MMe, in the gas", "Ions by the loss of X from IrX, in the gas", "Ions by the loss of Me from IrMeₙ, in the gas", "Ions by the loss of Me from IrMeFₙ, in the gas", "Ions by the loss of Me from IrMeClₙ, in the gas", "Ions by the loss of Me from IrMe(CO)ₙ, in the gas"], "method": {"program": "PySCF 2.15.1, with density fitting. Our own code converges most of its orbitals, by direct minimisation, moves the atoms, and does some of its sums in a faster order.", "structures": "Relaxed in ωB97X-D3(BJ) and def2-TZVP (def2-SVP on C and H past 12 atoms), with core potentials beyond Kr, and with diffuse s and p functions for an anion. Differences of its forces gave the harmonic vibrations. Hirshfeld's charges and spins rest on spherical, spin-restricted Hartree–Fock atoms in their ground configurations, with fractional fillings.", "search": "A neutral's shapes, conformers and spins were searched with the learned potential OrbMol-v2, and then with DFT. Each ion was relaxed in its likely spins, first in def2-SVP, from the neutral's structure, from forms that the potential proposed and, with up to 8 atoms, from stretched and bent ones. It's the lowest form that any start reached, even if its bonds changed. Other isomers weren't searched for, and may lie lower.", "energies": "Differences of single points on those structures, with all electrons and scalar relativity (X2C), in x2c-TZVPPall with diffuse s, p and d functions (on H, x2c-TZVPall with a diffuse s). Each electronic state is the lowest found in ωB97X-D3(BJ), and the other methods start from it. Open shells are unrestricted, and so is a singlet where that was found to lower it. The main method is ωB97M-V, whose VV10 term is added after convergence, and B2GP-PLYP is a double hybrid. Each species has the spin that is lowest in ωB97M-V, unless all three other functionals put another lower. PBE0, and r²SCAN more so, tend to spread a hole or an extra electron too widely, which makes such ions too stable. An anion counts only if it holds its electron, in ωB97M-V and at its own structure, since the energy of one that doesn't depends on the basis.", "CCSD(T)": "On BHandHLYP's determinant of the same state, in x2c-QZVPPall with diffuse s to f functions (on H, x2c-TZVPPall with diffuse s and p). The empty orbitals are cut to the natural ones with fillings over about 10⁻⁴, and MP2 adds the rest. The valence is correlated, with the outer core of groups 1 to 12 and the filled d shell of groups 13 and 14. It isn't extrapolated to a complete basis.", "shared_terms": "Every method's value includes the same spin–orbit shift, from two-component X2C with Boettger's screening, in a split-valence basis, with 30% exact and 70% non-collinear Slater exchange, whose spin part is scaled where a transition metal's spin would otherwise change. In tests that scaling itself lowered a state by up to 0.14 eV (2% of an ionisation energy), and which states had it isn't recorded. The shift can also miss much of a degenerate level's lowering, which matters most in small radicals of heavy metals. Adiabatic values and thresholds are for 0 K, with the same unscaled zero-point energies. Vertical ones have none. An affinity is positive where the anion lies below the neutral.", "neutrals_whose_search_was_refined_in_PBE0-D3(BJ)_in_dft": ["CH3"]}, "checks_against_measurements": ["On 24 measured vertical ionisation energies of transition metals' compounds (d⁰ and d¹⁰ halides and oxides, metallocenes and two carbonyls), ωB97M-V is off by a mean of 0.22 eV (2.3%), which passes the limit of 5% that was set beforehand, as do its trends. It had no case like this one, so this counts as unchecked.", "On 23 measured adiabatic ionisation energies of transition metals' compounds (small oxides, carbonyls, Cp compounds and three monofluorides), ωB97M-V is off by a mean of 0.22 eV (2.9%), which passes the limit of 5% that was set beforehand, as do its trends. It had no case like this one, so this counts as unchecked.", "On 36 measured adiabatic electron affinities of transition metals' compounds (mostly oxides and carbonyls, with only two halides), ωB97M-V is off by a mean of 0.20 eV (9.8%), which passes the limit of 12% that was set beforehand, as do its trends. It had no case like this one, so this counts as unchecked.", "On 14 measured vertical detachment energies (two thirds of them of metal halides' closed-shell anions), ωB97M-V is off by a mean of 0.13 eV (2.7%), but that is too few to judge. It gave no value for 1 more. Its mean signed error is -2.0%, and its largest is 0.22 eV. Its differences between related molecules are 17% off, and 5 of the 5 that are clearly not zero have the right sign. The other methods' mean errors are PBE0-D3(BJ) 11.1% on 14, r²SCAN-D4 15.0% on 14, B2GP-PLYP-D3(BJ) 5.4% on 14, CCSD(T) 1.2% on 14.", "On 16 measured thresholds of dissociative ionisation (of halomethanes, three hydrides and three carbonyls), ωB97M-V is off by a mean of 0.25 eV (2.1%), which passes the limit of 3% that was set beforehand, as do its trends. It had no case like this one, so this counts as unchecked.", "Vertical affinities and the other thresholds have no check of their own."], "check_of_the_search": "120 of these molecules, of up to 25 atoms, were drawn at random and calculated again from other starts, with twice the search. Of 63 main-group ones, 59 kept their ionisation energies and adiabatic affinity within 0.05 eV (about 0.5% of an ionisation energy), and in 1 a value changed by over 0.2 eV or only one search found the ion. Of 57 with a transition metal, 54 kept their ionisation energies and adiabatic affinity within 0.05 eV (about 0.5% of an ionisation energy), and in none a value changed by over 0.2 eV or only one search found the ion.", "check_in_a_second_code": "Psi4 1.11 repeated ωB97M-V's single points for 56 small molecules drawn at random, from its own first guess and with no search for the electronic state. Of 99 adiabatic ionisation energies and affinities, 88 agree within 0.02 eV (about 0.2% of an ionisation energy, or 1% of an affinity), and 9 differ by over 0.1 eV. In 8 of those Psi4's total energies are the higher, as they would be if it stopped in a higher state. The median difference is 0.3 meV. ", "doubts": ["Some of these results are doubtful; see the notes after them."], "ionisation": {"vertical_ionisation_energy": {"eV": {"ωB97M-V": 8.32, "PBE0-D3(BJ)": 8.23, "r²SCAN-D4": 8.32, "B2GP-PLYP-D3(BJ)": 8.37, "CCSD(T)": 8.35}, "agreement": "They agree on its sign, and span 0.14 eV (2% of ωB97M-V's).", "of_which_eV": {"spin–orbit": 0.0}}, "adiabatic_ionisation_energy": {"eV": {"ωB97M-V": 8.3, "PBE0-D3(BJ)": 8.21, "r²SCAN-D4": 8.3, "B2GP-PLYP-D3(BJ)": 8.34, "CCSD(T)": 8.33}, "agreement": "They agree on its sign, and span 0.13 eV (2% of ωB97M-V's).", "of_which_eV": {"zero-point": -0.01, "spin–orbit": 0.0}}, "the_ion's_relaxation_from_the_neutral's_structure_in_ωB97M-V_eV": -0.01, "the_orbital_that_is_emptied_in_ωB97M-V": {"percent_on": {"Ir 6s": 58, "Ir 5d": 34, "C 2p": 8}, "rms_radius_Å": 1.6, "without_that_electron_it_is_a": "quartet"}}, "attachment": {"vertical_electron_affinity": {"eV": {"ωB97M-V": 0.91, "PBE0-D3(BJ)": 1.02, "r²SCAN-D4": 1.04, "B2GP-PLYP-D3(BJ)": 0.98, "CCSD(T)": 1.16}, "agreement": "They agree on its sign, and span 0.25 eV (27% of ωB97M-V's).", "of_which_eV": {"spin–orbit": -0.17}}, "adiabatic_electron_affinity": {"eV": {"ωB97M-V": 0.97, "PBE0-D3(BJ)": 1.08, "r²SCAN-D4": 1.1, "B2GP-PLYP-D3(BJ)": 1.03, "CCSD(T)": 1.21}, "agreement": "They agree on its sign, and span 0.24 eV (25% of ωB97M-V's).", "of_which_eV": {"zero-point": 0.04, "spin–orbit": -0.17}}, "anion's_vertical_detachment_energy": {"eV": {"ωB97M-V": 0.96, "PBE0-D3(BJ)": 1.07, "r²SCAN-D4": 1.09, "B2GP-PLYP-D3(BJ)": 1.03, "CCSD(T)": 1.2}, "agreement": "They agree on its sign, and span 0.24 eV (25% of ωB97M-V's).", "of_which_eV": {"spin–orbit": -0.17}}, "the_ion's_relaxation_from_the_neutral's_structure_in_ωB97M-V_eV": -0.02, "the_extra_electron's_orbital_in_the_relaxed_anion_in_ωB97M-V": {"percent_on": {"Ir 5d": 97}, "rms_radius_Å": 1.2, "without_that_electron_it_is_a": "triplet"}}, "breaking": {"a_threshold_is": "The least energy that an electron has to bring, for two parts at rest in their lowest forms. An ion can appear later than that, since no barrier or rate of breaking is calculated, and attachment happens only at the molecule's resonances, which aren't calculated either. A negative threshold means that the step gives out energy. To break a bond into neutrals or an ion pair, an electron usually has to excite the molecule first, which can take several eV more than the energy given. Only the breaks that are listed were calculated, and another, such as one within a ligand or the loss of H2 or HX, may need less.", "breaks": [{"parts": [{"species": "Ir", "name": "iridium atom", "spins": {"Ir": "quartet", "Ir⁺": "quintet", "Ir⁻": "triplet"}, "in_ωB97M-V_eV": {"adiabatic ionisation energy": 8.86, "adiabatic electron affinity": 1.39}}, {"species": "CH3", "name": "methyl radical", "spins": {"CH3": "doublet", "CH3⁺": "singlet", "CH3⁻": "singlet"}, "in_ωB97M-V_eV": {"adiabatic ionisation energy": 9.74, "adiabatic electron affinity": 0.05}}], "thresholds": [{"bond dissociation energy at 0 K": "IrMe → Ir + CH3", "eV": {"ωB97M-V": 2.85, "PBE0-D3(BJ)": 2.76, "r²SCAN-D4": 2.88, "B2GP-PLYP-D3(BJ)": 2.86, "CCSD(T)": 2.87}, "agreement": "They agree on its sign, and span 0.12 eV (4% of ωB97M-V's).", "of_which_eV": {"zero-point": -0.14, "spin–orbit": -0.11}}, {"dissociative ionisation": "e⁻ + IrMe → Ir⁺ + CH3 + 2 e⁻", "eV": {"ωB97M-V": 11.71, "PBE0-D3(BJ)": 11.62, "r²SCAN-D4": 11.72, "B2GP-PLYP-D3(BJ)": 11.66, "CCSD(T)": 11.54}, "agreement": "They agree on its sign, and span 0.18 eV (2% of ωB97M-V's).", "of_which_eV": {"zero-point": -0.14, "spin–orbit": -0.05}, "dissociation_energy_of_IrMe⁺_into_these_in_ωB97M-V_eV": 3.41}, {"dissociative ionisation": "e⁻ + IrMe → Ir + CH3⁺ + 2 e⁻", "eV": {"ωB97M-V": 12.58, "PBE0-D3(BJ)": 12.76, "r²SCAN-D4": 13.03, "B2GP-PLYP-D3(BJ)": 12.63, "CCSD(T)": 12.67}, "agreement": "They agree on its sign, and span 0.45 eV (4% of ωB97M-V's).", "of_which_eV": {"zero-point": -0.1, "spin–orbit": -0.11}, "dissociation_energy_of_IrMe⁺_into_these_in_ωB97M-V_eV": 4.29}, {"dissociative attachment": "e⁻ + IrMe → Ir⁻ + CH3", "eV": {"ωB97M-V": 1.45, "PBE0-D3(BJ)": 1.35, "r²SCAN-D4": 1.29, "B2GP-PLYP-D3(BJ)": 1.35, "CCSD(T)": 1.21}, "agreement": "They agree on its sign, and span 0.24 eV (17% of ωB97M-V's).", "of_which_eV": {"zero-point": -0.14, "spin–orbit": 0.12}, "dissociation_energy_of_IrMe⁻_into_these_in_ωB97M-V_eV": 2.43}, {"dissociative attachment": "e⁻ + IrMe → Ir + CH3⁻", "eV": {"ωB97M-V": 2.79, "PBE0-D3(BJ)": 2.84, "r²SCAN-D4": 3.01, "B2GP-PLYP-D3(BJ)": 2.9, "CCSD(T)": 2.81}, "agreement": "They agree on its sign, and span 0.22 eV (8% of ωB97M-V's).", "of_which_eV": {"zero-point": -0.17, "spin–orbit": -0.11}, "dissociation_energy_of_IrMe⁻_into_these_in_ωB97M-V_eV": 3.77}, {"ion pair": "e⁻ + IrMe → Ir⁻ + CH3⁺ + e⁻", "eV": {"ωB97M-V": 11.19, "PBE0-D3(BJ)": 11.35, "r²SCAN-D4": 11.44, "B2GP-PLYP-D3(BJ)": 11.13, "CCSD(T)": 11.02}, "agreement": "They agree on its sign, and span 0.42 eV (4% of ωB97M-V's).", "of_which_eV": {"zero-point": -0.1, "spin–orbit": 0.12}}]}], "notes": ["In ωB97M-V the lowest dissociative ionisation here is e⁻ + IrMe → Ir⁺ + CH3 + 2 e⁻, at 11.71 eV. It's the lowest in the other methods too.", "In ωB97M-V the lowest dissociative attachment here is e⁻ + IrMe → Ir⁻ + CH3, at 1.45 eV. It's the lowest in the other methods too."]}, "structures": [{"species": "IrMe", "spin": "triplet", "⟨S²⟩_in_ωB97M-V": 2.01, "spins_relaxed": ["singlet", "triplet", "quintet"], "electronic_energies_of_other_low_spins_over_this_one_eV": {"singlet": {"ωB97M-V": 0.39, "PBE0-D3(BJ)": 0.35, "r²SCAN-D4": 0.39, "B2GP-PLYP-D3(BJ)": 0.42, "note": "This is a mixture of spins (⟨S²⟩ is 1.00 in ωB97M-V), so the pure singlet's gap may differ much. It's probably about twice as large."}}, "starts_relaxed": {"by the learned potential": 42, "by DFT": 15}, "in_ωB97X-D3(BJ)": {"parts": [{"part": "Ir", "count": 1, "Hirshfeld_charge_e": 0.07, "Hirshfeld_spin": 1.96}, {"part": "Me", "count": 1, "distances_Å": {"Ir–C": 1.993}, "Hirshfeld_charge_e": -0.07, "Hirshfeld_spin": 0.04}], "zero_point_energy_eV": 0.954, "harmonic_wavenumbers_cm⁻¹": "593 701 702 1233 1437 1437 3033 3125 3125", "atoms_Å": "Ir 0.000 0.000 0.000; C -0.573 1.162 -1.515; H -1.553 1.590 -1.283; H -0.634 0.555 -2.424; H 0.164 1.961 -1.647"}}, {"species": "IrMe⁺", "spin": "quartet", "⟨S²⟩_in_ωB97M-V": 3.75, "spins_relaxed": ["doublet", "quartet"], "electronic_energies_of_other_low_spins_over_this_one_eV": {"doublet": {"ωB97M-V": 0.38, "PBE0-D3(BJ)": 0.46, "r²SCAN-D4": 0.45, "B2GP-PLYP-D3(BJ)": 0.48, "note": "This is a mixture of spins (⟨S²⟩ is 1.58 in ωB97M-V), so the pure doublet's gap may differ much."}}, "starts_relaxed": {"by the learned potential": 24, "by DFT": 6}, "in_ωB97X-D3(BJ)": {"parts": [{"part": "Ir", "count": 1, "Hirshfeld_charge_e": 0.82, "Hirshfeld_spin": 2.84}, {"part": "Me", "count": 1, "distances_Å": {"Ir–C": 1.993}, "Hirshfeld_charge_e": 0.18, "Hirshfeld_spin": 0.16}], "zero_point_energy_eV": 0.942, "harmonic_wavenumbers_cm⁻¹": "572 631 632 1268 1400 1400 3024 3131 3132", "atoms_Å": "Ir 0.000 0.000 0.000; C -0.102 1.966 -0.306; H 0.415 2.453 0.528; H -1.164 2.236 -0.334; H 0.391 2.172 -1.262"}}, {"species": "IrMe⁻", "spin": "doublet", "⟨S²⟩_in_ωB97M-V": 0.78, "spins_relaxed": ["doublet", "quartet"], "starts_relaxed": {"by the learned potential": 20, "by DFT": 6}, "in_ωB97X-D3(BJ)": {"parts": [{"part": "Ir", "count": 1, "Hirshfeld_charge_e": -0.65, "Hirshfeld_spin": 1.01}, {"part": "Me", "count": 1, "distances_Å": {"Ir–C": 1.991}, "Hirshfeld_charge_e": -0.35, "Hirshfeld_spin": -0.01}], "zero_point_energy_eV": 0.912, "harmonic_wavenumbers_cm⁻¹": "461 595 702 1229 1428 1440 2920 2965 2977", "atoms_Å": "Ir 0.000 0.000 0.000; C -1.499 -0.821 1.021; H -1.282 -1.873 1.282; H -1.686 -0.280 1.967; H -2.443 -0.813 0.446"}}], "notes_on_the_results": {"doubts": ["In the reference determinant of B2GP-PLYP-D3(BJ), IrMe⁻ is a mixture of spins (⟨S²⟩ is 0.98, against 0.75 for a pure doublet), which makes B2GP-PLYP-D3(BJ) less sure.", "The methods disagree on the spin of Ir⁺: the triplet is lower in ωB97M-V, by up to 0.13 eV. The relaxed Ir⁺ is taken as the quintet in every method.", "In the reference determinant of B2GP-PLYP-D3(BJ), IrMe⁻ at the neutral's structure is a mixture of spins (⟨S²⟩ is 0.97, against 0.75 for a pure doublet), which makes B2GP-PLYP-D3(BJ) less sure."]}, "run_times": ["search over shapes, conformers and spins, with the learned potential OrbMol-v2 (5 atoms): 16 s on 4 vCPUs (AMD EPYC).", "ωB97X-D3(BJ) relaxations of a neutral species, with its vibrations, and its single points in four functionals and with spin–orbit coupling, and its ions at that structure, its Hartree–Fock orbitals and its dipole in small fields, in PySCF, 3 runs (1 to 5 atoms): 35 to 601 s each on 4 vCPUs (AMD EPYC).", "CCSD(T) in a quadruple-zeta basis, in PySCF, 3 runs (5 atoms): 128 to 267 s each on 8 vCPUs (AMD EPYC, Intel Xeon).", "search over the ions' shapes, conformers and spins, with the learned potential OrbMol-v2, 2 runs (4 to 5 atoms): 20 to 24 s each on 4 vCPUs (AMD EPYC).", "ωB97X-D3(BJ) relaxations of a cation, with its vibrations, and its single points in four functionals and with spin–orbit coupling, in PySCF, 3 runs (1 to 5 atoms): 17 to 301 s each on 4 vCPUs (AMD EPYC).", "ωB97X-D3(BJ) relaxations of an anion, with its vibrations, and its single points in four functionals and with spin–orbit coupling, in PySCF, 3 runs (1 to 5 atoms): 29 to 661 s each on 4 vCPUs (AMD EPYC, Intel Xeon).", "CCSD(T) in a quadruple-zeta basis, in PySCF, 6 runs (1 to 4 atoms): 9 to 87 s each on 4 vCPUs (AMD EPYC)."]}